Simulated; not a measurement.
{"formula": "C16H28N2O5", "space_group": "P1", "property": "spin–orbit splittings at the band edges", "method": {"name": "r²SCAN with spin–orbit coupling", "program": "dft", "known_error": "In our tests on 11 semiconductors with no atom heavier than tellurium, r²SCAN's split-off energies were typically 5% under the measured ones (in Carrier and Wei, arXiv:cond-mat/0403409), while its gaps are usually too narrow, and its spin splittings have had only one test against measurement (Sakano et al., arXiv:1205.3005)."}, "notes": ["The bands, and so the gap, were made self-consistent with spin–orbit coupling, with no atom moved.", "Coordinates of k are in the reciprocal axes of the conventional cell.", "The remaining notes are on the crystal's structure and ground state.", "In a crystal of molecules, the gap in r²SCAN+rVV10 was typically 35 to 45% narrower than by G₀W₀ in our tests."], "caution": "The crystal's structure or ground state is in some doubt; see the notes after the results.", "values": {"r²SCAN_gap_without_the_coupling_eV": 4.1, "r²SCAN_gap_with_the_coupling_eV": 4.1, "valence_top_at": "near k = (0.42, 0.42, 0.25)", "conduction_bottom_at": "zone-boundary point k = (0.5, 0, −0.5)", "valence_spin_splitting_meV": 0, "valence_spin_splitting_coefficient_α_eV_Å": "under 0.05", "conduction_spin_splitting_meV": 0, "conduction_spin_splitting_coefficient_α_eV_Å": "under 0.05"}, "structure": {"cell": {"a": 5.783, "b": 7.503, "c": 9.835, "alpha": 99.48, "beta": 95.38, "gamma": 89.94}, "sites": [["C", "1a", 0, 0, 0], ["C", "1a", -0.0171, 0.4532, 0.0973], ["C", "1a", -0.0106, 0.4293, 0.2286], ["C", "1a", 0.0449, 0.6898, 0.8948], ["C", "1a", 0.0903, 0.1484, 0.651], ["C", "1a", 0.1284, 0.4956, 0.8935], ["C", "1a", 0.2893, 0.82, 0.11], ["C", "1a", 0.3414, 0.4687, 0.8121], ["C", "1a", 0.4009, 0.9566, 0.7376], ["C", "1a", 0.4387, 0.2767, 0.8046], ["C", "1a", 0.5568, 0.5304, 0.4935], ["C", "1a", 0.5596, 0.3225, 0.4741], ["C", "1a", 0.7718, 0.7745, 0.3998], ["C", "1a", 0.7072, 0.2626, 0.3514], ["C", "1a", 0.7729, 0.5828, 0.4303], ["C", "1a", 0.7724, 0.4376, 0.2998], ["H", "1a", -0.0162, 0.4123, 0.8371], ["H", "1a", 0.0653, 0.2829, 0.6248], ["H", "1a", 0.13, 0.098, 0.9836], ["H", "1a", 0.0973, 0.0543, 0.5542], ["H", "1a", 0.1517, 0.4002, 0.2853], ["H", "1a", 0.2196, 0.861, 0.2098], ["H", "1a", 0.2835, 0.4907, 0.7066], ["H", "1a", 0.2663, 0.8574, 0.6924], ["H", "1a", 0.4242, 0.9176, 0.0992], ["H", "1a", 0.3655, 0.6877, 0.1052], ["H", "1a", 0.456, 0.9366, 0.8429], ["H", "1a", 0.3835, 0.2655, 0.4543], ["H", "1a", 0.4012, 0.5773, 0.4387], ["H", "1a", 0.5523, 0.9364, 0.6783], ["H", "1a", 0.5596, 0.5959, 0.6014], ["H", "1a", 0.6374, 0.6042, 0.8208], ["H", "1a", 0.6212, 0.7964, 0.3291], ["H", "1a", 0.6385, 0.2768, 0.5674], ["H", "1a", 0.6285, 0.4707, 0.2276], ["H", "1a", 0.6142, 0.1681, 0.2679], ["H", "1a", 0.7661, 0.8717, 0.4951], ["H", "1a", 0.857, 0.9938, 0.9198], ["H", "1a", 0.8211, 0.4761, 0.0374], ["H", "1a", 0.929, 0.8009, 0.3523], ["H", "1a", 0.8651, 0.1958, 0.3853], ["H", "1a", 0.938, 0.0456, 0.1013], ["H", "1a", 0.951, 0.6143, 0.6125], ["H", "1a", 0.9414, 0.1116, 0.7022], ["O", "1a", 0.1763, 0.4423, 0.0253], ["O", "1a", 0.5079, 0.5987, 0.8766], ["O", "1a", 0.6345, 0.2544, 0.8595], ["O", "1a", 0.9121, 0.7141, 0.7915], ["O", "1a", 0.9768, 0.555, 0.5193], ["N", "1a", 0.1043, 0.8232, -0.0005], ["N", "1a", 0.3067, 0.1364, 0.7366]], "relaxed_in": "r²SCAN+rVV10", "starting_structure": "a measured one from the Crystallography Open Database"}, "ground_state": {"method": "r²SCAN+rVV10", "program": "dft", "energy_above_hull_meV_per_atom": 164, "magnetic_order": "none"}, "notes_on_the_results": {"notes": ["Without the coupling, neither edge is a threefold level that lies clear of the other bands, so no split-off energy is given.", "Spins at the valence edge: the band's two branches lie within 1 meV of each other. Near the zone-boundary point k = (0.5, −0.5, 0) they have no splitting that is linear in k, or one with a coefficient under 0.05 eV Å.", "Spins at the conduction edge: the band's two branches lie within 1 meV of each other. Near the zone-boundary point k = (0.5, 0, −0.5) they have no splitting that is linear in k, or one with a coefficient under 0.05 eV Å.", "The remaining notes are on the crystal's structure and ground state.", "The crystal's relaxation moved far from the starting structure.", "Its volume ends 8% smaller than in the measured structure from which it began. The calculation leaves out thermal and zero-point expansion."]}, "run_times": {"this_property": ["r²SCAN single point, 2 runs (51 atoms): 11 s (24 k-points) and 26 s (105 k-points) on 16 vCPUs (AMD EPYC).", "r²SCAN single point with band energies, 3 runs (51 atoms, 24 k-points): from 13 s (bands at 15 k-points) to 38 s (bands at 115 k-points) on 16 vCPUs (AMD EPYC), summing to 74 s.", "r²SCAN+SOC single point with band energies (51 atoms, 24 k-points, with a search for the band edges over many further k-points): 1.7 min on 16 vCPUs (AMD EPYC).", "Together these used 56 vCPU-minutes."]}}